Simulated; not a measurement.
{"formula": "Ag2Te3S", "space_group": "Cc", "property": "band gap under pressure", "method": {"name": "r²SCAN+rVV10, from cells of slightly less and more volume with the shape and atoms relaxed, at 0 K", "program": "dft", "known_error": "In our tests of r²SCAN on nine mostly stiff crystals without moments, the gap's dE/d ln V was on average 1.0 eV from the measured one and its dE/dP 7 meV per GPa, though a soft crystal's error per GPa can be many times that."}, "notes": ["The remaining notes are on the crystal's structure and ground state.", "r²SCAN+rVV10 puts Cu's and Ag's filled d levels too high, so such a compound's gap is typically 0.6 to 1.1 eV too narrow, and can close."], "caution": "Some of these results are doubtful; see the notes after them.", "structure": {"cell": {"a": 7.32, "b": 12.256, "c": 8.227, "beta": 122.02}, "sites": [["Ag", "4a", 0, 0.0078, 0], ["Ag", "4a", -0.0483, 0.34, 0.4839], ["Te", "4a", 0.4309, 0.3541, 0.2042], ["Te", "4a", 0.4284, 0.3169, 0.723], ["Te", "4a", 0.4632, 0.1508, 0.4978], ["S", "4a", 0.4258, 0.0025, 0.1638]], "relaxed_in": "r²SCAN+rVV10", "starting_structure": "a calculated one from the Open Quantum Materials Database"}, "values": {"gap_slope_with_pressure_meV_per_GPa": null, "gap_slope_with_log_volume_eV": null, "least_direct_gap_slope_with_log_volume_eV": null, "hydrostatic_bulk_modulus_GPa": 15.5}, "ground_state": {"method": "r²SCAN+rVV10", "program": "dft", "energy_above_hull_meV_per_atom": 50, "band_gap_eV": 0.06, "band_gap_with_spin_orbit_eV": 0.0, "magnetic_order": "none"}, "notes_on_the_results": {"notes": ["With 1% less and more volume (steps of 0.01 in ln V), and the shape and atoms relaxed, the pressure changes by +0.16 and −0.15 GPa, which is a bulk modulus of 15.5 GPa. Each 1% of volume changes a by 0.17%, b by 0.12% and c by 0.24%, and the angles too.", "The r²SCAN+rVV10 gap falls under 0.05 eV, which counts as none, when squeezed, so no slope is given. From the squeezed cell to the stretched one, the conduction bands begin −0.043, 0.054 and 0.148 eV above the top of the valence bands.", "Its elastic constants give a hydrostatic bulk modulus of 17.4 GPa instead, so the modulus and any slopes are rough.", "Spin–orbit coupling closes the gap in r²SCAN+rVV10, so these values, which leave it out, may be far off.", "The remaining notes are on the crystal's structure and ground state.", "The crystal's relaxation moved far from the starting structure."]}, "run_times": {"this_property": ["r²SCAN+rVV10 relaxation in a fixed cell, 9 runs (12 atoms, 135 k-points): from 21 s (4 steps) to 68 s (7 steps) on 16 vCPUs, summing to 6.7 min.", "r²SCAN+rVV10 single point with band energies, 3 runs (12 atoms): from 20 s to 33 s (both of those: 84 k-points, bands at 132 k-points) on 16 vCPUs, summing to 84 s.", "Together these used 2.2 vCPU-hours."]}}